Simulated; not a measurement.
{"formula": "Tl4PbCl6", "space_group": "R-3c", "property": "Bader charges", "method": {"name": "r²SCAN+rVV10, with Bader's analysis of the density", "program": "our DFT code", "known_error": "In our tests on over 100 crystals, our DFT code's and VASP's mean charges of an element differed by 0.01 e in the median, and by about 0.3 e at most, in perchlorates, where our DFT code's match a calculation with all the electrons."}, "notes": ["A Bader charge is not an oxidation state: in a salt it's usually smaller, and in an alloy it also counts how the atoms share the space.", "Our own script averages the atoms' charges, and gives any maximum of the density on a bond between two like atoms of a non-metal or metalloid to those atoms.", "The values leave out spin–orbit coupling.", "The remaining notes are on the crystal's structure and ground state.", "Without spin–orbit coupling, the gap in r²SCAN+rVV10 of a halide of Tl or Pb is typically about 10% too narrow.", "With spin–orbit coupling a gap in r²SCAN+rVV10 is usually too narrow, so it needn't be nearer the real one than the gap without."], "caution": "The crystal's structure or ground state is in some doubt; see the notes after the results.", "values": {"mean_charges_e": {"Tl": 0.75, "Pb": 1.27, "Cl": -0.71}, "mean_basin_volumes_Å3": {"Tl": 31.7, "Pb": 22.1, "Cl": 30.9}}, "structure": {"cell": {"a": 12.336, "c": 15.294}, "sites": [["Tl", "6a", 0, 0, 0.25], ["Tl", "18e", 0.3751, 0, 0.25], ["Pb", "6b", 0, 0, 0], ["Cl", "36f", 0.0345, 0.2034, 0.391]], "relaxed_in": "r²SCAN+rVV10", "starting_structure": "a calculated one from the Alexandria database"}, "ground_state": {"method": "r²SCAN+rVV10", "program": "our DFT code", "energy_above_hull_meV_per_atom": 36, "magnetic_order": "none"}, "notes_on_the_results": {"notes": ["The remaining notes are on the crystal's structure and ground state.", "Another structure of this formula, one built by analogy in space group Pbam, lies 10 meV per atom below the crystal."]}, "run_times": {"this_property": ["Our DFT code, r²SCAN+rVV10 single point with Bader charges (22 atoms, 54 k-points): 18 s on 16 vCPUs (Intel Xeon)."]}}